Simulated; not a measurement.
{"property": "core-level binding energies and their shifts (XPS)", "surface": "bare Ru(0001)", "species": "What this step leaves on the surface.", "step": "Dissociative adsorption, on bare Ru(0001): RuCp₂ dissociates at a C–H bond of a ring", "equation": "RuCp₂ → C₁₀H₉Ru* + H*", "notation": "A star marks what is bound to the surface. Cp is cyclopentadienyl.", "molecules": ["RuCp₂, bis(cyclopentadienyl)ruthenium"], "structure_from": "r²SCAN+rVV10 in our DFT code relaxed it, after a search with a learned potential. In that functional the step's energy is -1.98 eV, where a negative one is downhill. That doesn't show that the step occurs, and the product may have lower forms.", "series": ["Core levels after a step on several surfaces: RuCp₂ dissociates at a C–H bond of a ring, changing the surface"], "slab": "The slab was cut from the bulk crystal, with 4 atomic layers. The lowest 2 are held at the bulk's places. Here its cell has 65 Ru, 10 C and 10 H in all, on 1.01 nm², which makes 0.99 of the added species per nm².", "definition": "A binding energy is the energy that takes one electron out of that atom's core shell, with the other electrons relaxed and the nuclei held, as in the main line of an X-ray photoelectron spectrum (XPS). It counts from the Fermi level. For a shift from a gas, the clean face's work function is added. A shift is this line less the other, so that a positive one is a higher binding energy. Its initial-state part is the change in the depth of the shell's Kohn–Sham level without a hole, and its final-state part is the rest, which is negative where the hole is better screened. Satellites, multiplets and vibrations are left out.", "method": "Plane-wave PAW DFT in VASP 6.6.1, in r²SCAN, RPBE and PBEsol, all on that one structure, with a cutoff of 450 eV, real-space projectors, Gaussian smearing of 0.15 eV, a shifted 3×3 mesh, and the Coulomb kernel cut off across the vacuum. The PAW files are Ru, C and H. Each energy is the difference of two self-consistent total energies, with and without the hole (ΔSCF). The hole is spherical and has no spin, and the rest of the core is frozen. The runs have no spin. The electron goes to the Fermi level. Our own classical correction, for a charge and its mirror image with the calculated dipole, takes out the repulsion of the hole's periodic images. Charges are Bader's, from critic2, and count the hole's own. They're only a rough guide to a shift, since a hole makes its atom's basin swell, and the border between two atoms of one element moves easily. So a species' gain of Bader electrons overstates what the hole draws from the slab, most of all where its atom is bonded to the surface. A bond here is a distance within about 0.4 Å of the sum of two covalent radii.", "scale": "The calculation gives only differences, so each functional is made to match one measured line of each element, which no shift depends on: Ru 3d5/2 at 280 eV from the Fermi level in ruthenium (as given by the X-Ray Data Booklet); C 1s at 290.84 eV in CH4 gas (as given by Wang and Chong, 2025).", "known_errors": "Our lab check was on faces of metals, clean and with atoms or small molecules. r²SCAN missed 19 measured shifts of the substrate's own top atoms by 0.07 eV on average, or 20% of their mean size (RPBE by 0.06 eV and PBEsol by 0.06 eV), and by 0.1 at most, and had the right sign in 15 of the 15 of 0.2 eV or more. It missed 34 binding energies by 0.20 eV on average, or 0.05% (RPBE by 0.26 eV and PBEsol by 0.27 eV), and by 0.7 at most. In a change of those from one species or surface to another it missed by 0.29 eV, or 23% of the changes' mean size. That met our own marks. It had no case like this one, with such a species on this sort of substrate, so these values' errors may be larger. A transition metal's own line in a compound is less sure: r²SCAN missed 6 measured shifts of Ti, Cr, Fe and Co between gases by 0.45 eV on average, or 18% (HSE06 by 0.30 eV). On the molecules by which we chose the PAW files, r²SCAN's shifts differed on average from those of all-electron PySCF, whose whole core relaxes, by 0.34 eV for Ru (5%; 3 molecules; 0.07 eV in the final-state part alone) and 0.05 eV for C (1%; 10 molecules; 0.03 eV in the final-state part alone). In tests on Al, Cu or Ru, a line moved by 0.02 eV on average and 0.07 at most with the holes twice as far apart, at the same coverage (6 holes, in PBEsol); by 0.01 eV on average and 0.02 at most with a finer k-mesh (6 holes, in PBEsol); by 0.04 eV on average and 0.14 at most with a cutoff of 600 eV and exact projectors (6 holes, in r²SCAN). At the top of a tall species the holes' distance moved one by 0.11 eV. No thicker slab of a metal was tested. No shift of a surface species from a free molecule was checked against measurements, and such a one also has the error of the face's vacuum level. The lines are for this coverage, and include the field of the species in the other cells. In three PBEsol tests outside metals, a quarter of the coverage moved a line by 0.14 to 0.37 eV, or 14 to 27% of the species' change to the vacuum level. A line also depends on its structure: bonds 0.02 Å shorter moved one molecule's Hf 4f by 0.22 eV.", "substrate": {"about": "Its own lines are of a hole in a supercell of 96 atoms of the bulk crystal, at the slab's calculated lattice. The scales' crystals have lattices of their own, so even a pure metal's line can differ a little from the one that sets its scale.", "binding_energy_eV": {"Ru 3d5/2": {"r²SCAN": 279.99, "RPBE": 280.0, "PBEsol": 279.99}}, "clean_face's_work_function_eV": {"r²SCAN": 5.05, "RPBE": 4.87, "PBEsol": 5.17}, "work_function_with_the_species_in_r²SCAN_eV": 3.82}, "lines": [{"line": "Ru 3d5/2", "atom": "Ru1", "which_is": "Ru in C10H9Ru, bonded to 10 C", "atoms_like_it_with_itself": 1, "bond_lengths_ang": {"C": "2.16 to 2.20"}, "height_over_the_clean_face's_outermost_heavy_atom_ang": 3.8, "binding_energy_eV": {"r²SCAN": 280.23, "RPBE": 280.18, "PBEsol": 280.1}, "shifts": [{"from": "the substrate's own line", "eV": {"r²SCAN": 0.23, "RPBE": 0.19, "PBEsol": 0.11}, "initial-state_part_in_r²SCAN_eV": -0.88, "final-state_part_in_r²SCAN_eV": 1.11}, {"from": "free RuCp2's Ru bonded to 10 C", "eV": {"r²SCAN": -0.49, "RPBE": -0.61, "PBEsol": -0.44}, "initial-state_part_in_r²SCAN_eV": 1.64, "final-state_part_in_r²SCAN_eV": -2.13}], "in_r²SCAN": {"bader_charge_without_and_with_the_hole_e": [0.65, 0.38], "species'_gain_of_bader_electrons_with_the_hole": 0.71, "correction_for_the_hole's_images_already_included_eV": -0.04}}, {"line": "C 1s", "atom": "C2", "which_is": "C in C10H9Ru, bonded to 2 C and Ru, and to 3 Ru of the surface", "atoms_like_it_with_itself": 1, "bond_lengths_ang": {"C": [1.5, 1.5], "Ru": [2.16], "surface Ru": [2.07, 2.37, 2.38]}, "height_over_the_clean_face's_outermost_heavy_atom_ang": 1.7, "binding_energy_eV": {"r²SCAN": 284.59, "RPBE": 284.67, "PBEsol": 284.82}, "shifts": [{"from": "free RuCp2's C bonded to H, 2 C and Ru", "eV": {"r²SCAN": -0.45, "RPBE": -0.49, "PBEsol": -0.23}, "initial-state_part_in_r²SCAN_eV": 2.3, "final-state_part_in_r²SCAN_eV": -2.75}], "in_r²SCAN": {"bader_charge_without_and_with_the_hole_e": [-0.35, -1.02], "species'_gain_of_bader_electrons_with_the_hole": 0.81, "correction_for_the_hole's_images_already_included_eV": -0.01}}, {"line": "C 1s", "atom": "C3", "which_is": "C in C10H9Ru, bonded to H, 2 C and Ru, and to Ru of the surface", "atoms_like_it_with_itself": 2, "bond_lengths_ang": {"H": [1.08], "C": [1.43, 1.5], "Ru": [2.17], "surface Ru": [2.39]}, "height_over_the_clean_face's_outermost_heavy_atom_ang": 2.4, "binding_energy_eV": {"r²SCAN": 284.46, "RPBE": 284.51, "PBEsol": 284.58}, "shifts": [{"from": "free RuCp2's C bonded to H, 2 C and Ru", "eV": {"r²SCAN": -0.57, "RPBE": -0.64, "PBEsol": -0.46}, "initial-state_part_in_r²SCAN_eV": 1.75, "final-state_part_in_r²SCAN_eV": -2.32}], "in_r²SCAN": {"bader_charge_without_and_with_the_hole_e": [-0.22, -1.22], "species'_gain_of_bader_electrons_with_the_hole": 0.65, "correction_for_the_hole's_images_already_included_eV": -0.03}}, {"line": "C 1s", "atom": "C4", "which_is": "C in C10H9Ru, bonded to H, 2 C and Ru", "atoms_like_it_with_itself": 7, "bond_lengths_ang": {"H": [1.08], "C": [1.43, 1.43], "Ru": [2.18]}, "height_over_the_clean_face's_outermost_heavy_atom_ang": 5.4, "doubt": "With a hole in every cell the work function is under 2 eV, so the species probably draws too many electrons. In one such test, putting the holes twice as far apart cut those by 30%, and the line by 0.11 eV. The hole draws much of an electron from the slab, although it lies over 4 Å above the surface. That state may be weak in a spectrum, whose main line would then lie higher.", "binding_energy_eV": {"r²SCAN": 284.88, "RPBE": 284.89, "PBEsol": 284.92}, "shifts": [{"from": "free RuCp2's C bonded to H, 2 C and Ru", "eV": {"r²SCAN": -0.16, "RPBE": -0.26, "PBEsol": -0.13}, "initial-state_part_in_r²SCAN_eV": 1.47, "final-state_part_in_r²SCAN_eV": -1.63}], "in_r²SCAN": {"bader_charge_without_and_with_the_hole_e": [-0.09, -1.23], "species'_gain_of_bader_electrons_with_the_hole": 0.6, "range_of_the_like_atoms'_initial-state_shifts_from_this_one_eV": [-0.1, 0.14], "correction_for_the_hole's_images_already_included_eV": -0.16}}, {"line": "Ru 3d5/2", "atom": "Ru5", "which_is": "surface Ru bonded to H and 9 Ru, and to C of the species", "atoms_like_it_with_itself": 1, "bond_lengths_ang": {"H": [1.87], "Ru": "2.66 to 2.74", "species C": [2.07]}, "height_over_the_clean_face's_outermost_heavy_atom_ang": 0.1, "binding_energy_eV": {"r²SCAN": 279.84, "RPBE": 279.85, "PBEsol": 279.84}, "shifts": [{"from": "the substrate's own line", "eV": {"r²SCAN": -0.15, "RPBE": -0.15, "PBEsol": -0.15}, "initial-state_part_in_r²SCAN_eV": -0.14, "final-state_part_in_r²SCAN_eV": -0.01}], "in_r²SCAN": {"bader_charge_without_and_with_the_hole_e": [0.17, -0.15], "correction_for_the_hole's_images_already_included_eV": 0.0}}, {"line": "Ru 3d5/2", "atom": "Ru6", "which_is": "surface Ru bonded to H and 9 Ru", "atoms_like_it_with_itself": 2, "bond_lengths_ang": {"H": [1.9], "Ru": "2.58 to 2.73"}, "height_over_the_clean_face's_outermost_heavy_atom_ang": 0.0, "binding_energy_eV": {"r²SCAN": 279.69, "RPBE": 279.7, "PBEsol": 279.7}, "shifts": [{"from": "the substrate's own line", "eV": {"r²SCAN": -0.3, "RPBE": -0.3, "PBEsol": -0.29}, "initial-state_part_in_r²SCAN_eV": -0.23, "final-state_part_in_r²SCAN_eV": -0.07}], "in_r²SCAN": {"bader_charge_without_and_with_the_hole_e": [0.0, -0.28], "correction_for_the_hole's_images_already_included_eV": 0.0}}, {"line": "Ru 3d5/2", "atom": "Ru7", "which_is": "surface Ru bonded to 9 Ru, and to 2 C of the species", "atoms_like_it_with_itself": 2, "bond_lengths_ang": {"Ru": "2.59 to 2.74", "species C": [2.38, 2.39]}, "height_over_the_clean_face's_outermost_heavy_atom_ang": 0.0, "binding_energy_eV": {"r²SCAN": 279.73, "RPBE": 279.75, "PBEsol": 279.77}, "shifts": [{"from": "the substrate's own line", "eV": {"r²SCAN": -0.26, "RPBE": -0.25, "PBEsol": -0.22}, "initial-state_part_in_r²SCAN_eV": -0.21, "final-state_part_in_r²SCAN_eV": -0.05}], "in_r²SCAN": {"bader_charge_without_and_with_the_hole_e": [0.1, -0.19], "correction_for_the_hole's_images_already_included_eV": 0.0}}], "agreement_of_the_functionals": {"shifts_whose_sign_they_agree_on": 8, "shifts_whose_sign_they_disagree_on": 0, "their_mean_span": "0.12 eV, or 35% of the shifts' mean size"}, "clean_face's_top_atoms'_binding_energies_in_r²SCAN_eV": ["Ru bonded to 9 Ru, 0.0 Å deep: 279.65", "Ru bonded to 12 Ru, 2.0 Å deep: 280.16"], "structure": {"about": "In Å, with z along the outward normal. The atoms with lines are numbered, and the rest of the species and the slab's nearest atoms follow.", "cell_ang": [[10.788, 0.0, 0.0], [-5.394, 9.343, 0.0], [0.0, 0.0, 23.0]], "atoms": ["Ru1 0.00 0.00 0.00", "C2 0.43 0.25 -2.10", "C3 1.57 -0.45 -1.42", "C4 -0.36 -1.45 1.59", "Ru5 -0.71 -0.42 -3.69", "Ru6 -3.43 -0.42 -3.78", "Ru7 1.99 -0.42 -3.77", "C 2.12 0.40 -0.41", "C 1.42 1.63 -0.41", "C 0.41 1.59 -1.42", "H 1.78 -1.51 -1.49", "H 2.94 0.13 0.24", "H 1.61 2.47 0.24", "H -0.40 2.31 -1.49", "C -1.25 -1.72 0.50", "C -2.08 -0.57 0.32", "C -1.71 0.40 1.29", "C -0.65 -0.14 2.08", "H -1.27 -2.61 -0.11", "H -2.83 -0.46 -0.45", "H -2.15 1.38 1.41", "H -0.14 0.36 2.89", "H 0.40 -2.12 1.97", "H -2.08 -1.23 -2.71", "Ru 0.64 1.91 -3.77", "Ru -4.77 0.35 -5.85", "Ru -3.41 -1.98 -5.85", "Ru 1.98 -1.98 -5.84", "Ru 3.33 0.35 -5.84", "Ru -2.07 0.34 -5.86", "Ru 0.62 0.34 -5.86", "Ru -6.09 -0.43 -3.80", "Ru -0.72 -1.98 -5.85", "Ru -4.76 1.91 -3.80", "Ru -2.10 1.94 -3.81", "Ru -4.77 -2.77 -3.79", "Ru -2.07 -2.78 -3.78", "Ru 3.35 -2.79 -3.81", "Ru 3.36 1.93 -3.80", "Ru 0.64 -2.81 -3.81", "Ru 4.67 -5.07 -3.81"]}, "run_times": ["the ground state of a slab in VASP, in PBEsol and then RPBE and then r²SCAN (85 atoms): 1,108 s on 16 vCPUs (AMD EPYC).", "a core hole of a slab in VASP, in PBEsol and then RPBE and then r²SCAN, 7 runs (85 atoms): 1,210 to 2,404 s each on 16 vCPUs (AMD EPYC, Intel Xeon)."]}